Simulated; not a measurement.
{"title": "First ligand exchange, on amorphous SiO₂ with 4.1 OH per nm²: SiMe₃(NMe₂) binds at O–H and loses NMe₂ as HNMe₂", "sort": "first ligand exchange", "process": "Steps of this sort occur in an inhibitor's adsorption for area-selective deposition. These molecules and this surface are one of many combinations that were calculated for comparison, and need not be a working process.", "equation": "O–H* + SiMe₃(NMe₂) → O–SiMe₃* + HNMe₂", "notation": "A star marks what is bound to the surface. Me is methyl and NMe₂ is dimethylamido.", "surface": "amorphous SiO₂ with 4.1 OH per nm²", "molecules": ["SiMe₃(NMe₂), (dimethylamino)trimethylsilane (DMATMS)", "HNMe₂, dimethylamine"], "series": [{"series": "on several surfaces: SiMe₃(NMe₂) binds at X–H and loses NMe₂ as HNMe₂", "what_changes": "the surface", "here": "amorphous SiO₂ with 4.1 OH per nm²"}, {"series": "on amorphous SiO₂ with 4.1 OH per nm²: SiMe₃L binds at O–H and loses L as HL", "what_changes": "the ligand L", "here": "NMe₂"}, {"series": "on amorphous SiO₂ with 4.1 OH per nm²: a precursor of Si binds at O–H and loses NMe₂ as HNMe₂", "what_changes": "the rest of the precursor", "here": "SiMe₃(NMe₂)"}, {"series": "on amorphous SiO₂ with 4.1 OH per nm²: SiMe₃(NMe₂) binds at O–H and loses L as HL", "what_changes": "which ligand L reacts", "here": "NMe₂"}], "method": {"slab": "The slab was cut from a glass that the learned potential PET-MAD-S 1.6 quenched from the melt, and that r²SCAN+rVV10 relaxed to zero stress. Its lower part is held, and the cut bonds there are capped with H or OH. That potential chose which silanols to condense, and annealed the top, and r²SCAN+rVV10 then chose among several forms. This is one patch of 1.5 nm² of one glass, whose sites differ from each other and from other patches'. It has strained small rings, and hollows about 5 Å deep. For this record DFT relaxed all but the 34 held atoms of the slab's 101 (Si₂₉H₁₂O₆₀), in a periodic cell of 12.05 by 12.04 Å at 91° (1.45 nm²) that is 27.5 Å high.", "dft": "Plane-wave PAW DFT in our DFT code, with a cutoff of 540 eV (around which the plane waves fade out), the Γ point alone, Gaussian smearing of 0.01 eV and a dipole correction. Each gas is one molecule in a box, at the same cutoff. Structures were converged on r²SCAN+rVV10's own forces, to 0.03 eV/Å unless a doubt says otherwise, by our optimiser, in which a learned potential only chooses the next point. Each energy is then a single point with a search for lower electronic states, magnetic ones included. The values in HSE06-D3(BJ), rev-vdW-DF2, RPBE and ωB97M-V are such single points on r²SCAN+rVV10's structures, and not those methods' own minima or saddles. RPBE has no dispersion term, so can put a state that dispersion binds, as it does a large adsorbed molecule, far too high. The values on a finer k-mesh are single points on the same structures. VASP 6.6.1 repeated r²SCAN+rVV10's single points, with its own PAW datasets and a cutoff of 600 eV.", "search": "Paths were searched with the potential PET-MAD (PET-MAD-S 1.6, learned from r²SCAN without spin), with D3(BJ) added. From 7 choices of reacting atoms it relaxed 285 poses with the bonds half made, tried to climb from 39 of them to saddles, and drove the bonds from 20 other starts, and found 44 paths, repeats included. The choices were of these sorts: at an OH bonded to one Si, with that group's own hydrogen; at an OH bonded to one Si, whose proton is passed on by an OH bonded to one Si. A second learned potential made 184 further searches for saddles and relaxed 200 poses of the adsorbed gas. 2 of the lowest paths were then tried in DFT. The record gives one that runs downhill from the gas if there is one, and otherwise the lowest, preferring those without side reactions. Each saddle has a negative curvature in DFT, and was followed down on both sides. A lower path, or another reaction altogether, may exist. Any barrier between the gas and the path's start wasn't searched for in DFT.", "clusters": "A value “on a cluster” is the slab's in ωB97M-V, plus the named method's less ωB97M-V's on C5H19NOSi2, which is cut from each structure around the reacting atoms, with H on its 3 cut bonds. A gas is its own cluster. Those runs are our DFT code's, all-electron and scalar-relativistic, with the functionals in x2c-TZVPPall with added diffuse functions, and with no counterpoise correction. CCSD(T) is on restricted Hartree–Fock orbitals, with a frozen core and frozen natural orbitals, in x2c-TZVPPall, and MP2 adds the step to x2c-QZVPPall with diffuse functions, without extrapolating. Whatever the cluster leaves out, such as most of a molecule's binding by dispersion, stays the hybrid's. As a test of the cut, the change from r²SCAN+rVV10 to ωB97M-V in the reaction energy differs by 0.03 eV between cluster and slab, or 3% of that value.", "zero_point_terms": "They are harmonic, from the vibrations of 10 atoms at and around the reacting bonds, with all the others held. Each is for r²SCAN+rVV10's own states, and needn't suit a method whose value is between others. None is given for a value whose free molecule isn't wholly among those atoms. ", "warnings": "The optimiser's points go through the program's interface for dynamics, which can warn of a trajectory's energy whenever the search jumps to an unrelated structure. A real change of electronic state at a given structure shows against its single point, and is then listed as a doubt."}, "known_errors": ["This sort of step missed our check against measurements. Against 4 measured apparent activation energies, of silanes with silica's OH and of water with Al–CH₃, with zero-point terms added, r²SCAN+rVV10 was off by 0.27 eV on average (31% of their mean size), and too low in 2. On the same structures the error was 0.26 eV (30%) in HSE06-D3(BJ), 0.28 eV (33%) in rev-vdW-DF2, 0.48 eV (56%) in RPBE. Of 5 differences over 0.3 eV between those cases, r²SCAN+rVV10 had the right sign in 3, and was off by 0.45 eV (55%) on average. One reference was measured in supercritical CO₂, and one is our slope through two measured rates. No barrier of a metal precursor, or on a nitride, was checked. As a rough test of energies, one molecule's ligand exchanges in r²SCAN+rVV10 released this share of a whole cycle's measured heat, which includes the film's condensation: 72% for Al₂O₃.", "In 97 random steps of this kind, searched with one potential, a second search with twice the tries found a path more than 0.1 eV lower, or one with no barrier, in 16, where barriers averaged 0.9 eV. Three slower ones hadn't ended, and neither search can find a mechanism that wasn't among its routes.", "On our structures, mostly of non-metals, VASP's single points repeated 133 of r²SCAN+rVV10's barriers to 0.008 eV on average (1% of their mean size), and 159 reaction energies to 0.012 eV (1%). A finer k-mesh moved such values by under 0.01 eV on average (under 1%), and by 0.17 eV at most.", "Energies are electronic ones, extrapolated to no smearing, with no zero-point, thermal or entropy terms and no spin–orbit coupling. They hold for this slab and coverage, and the slab's size wasn't varied for this case."], "doubts": ["Some of these results are doubtful; see the notes after them."], "reacting_bonds": {"site_and_mechanism": "at an OH bonded to one Si, with that group's own hydrogen", "bonds_to_form": ["H99–N116", "Si102–O98"], "bonds_to_break": ["O98–H99"], "bonds_free_to_break_or_stay": ["Si102–N116"]}, "outcome": "One saddle was found on the path.", "values": [{"quantity": "barrier, for a later part of the step", "definition": "The energy of the saddle less that of the path's start. In RPBE, another of the path's saddles or minima gives a larger value, which is the one given.", "eV": {"r²SCAN+rVV10": 0.75, "CCSD(T) on a cluster": 0.69, "HSE06-D3(BJ)": 0.79, "rev-vdW-DF2": 0.81, "RPBE": 0.89, "ωB97M-V": 0.68, "r²SCAN+rVV10 on a finer k-mesh": 0.75, "r²SCAN+rVV10 in VASP": 0.77}, "agreement": "The slab's 4 methods with dispersion span 0.13 eV, or 17% of r²SCAN+rVV10's value.", "zero_point_term_to_add_eV": {"r²SCAN+rVV10": 0.0}}, {"quantity": "saddle's energy from the gas, for a later part of the step", "definition": "The energy of the saddle less that of the reactants apart. It's negative where the saddle lies below the gas's level.", "eV": {"r²SCAN+rVV10": -0.64, "CCSD(T) on a cluster": -0.66, "HSE06-D3(BJ)": -0.64, "rev-vdW-DF2": -0.59, "RPBE": 0.69, "ωB97M-V": -0.68, "r²SCAN+rVV10 on a finer k-mesh": -0.64, "r²SCAN+rVV10 in VASP": -0.63}, "agreement": "The slab's 4 methods with dispersion agree on the sign, and span 0.09 eV, or 14% of r²SCAN+rVV10's value. RPBE, without dispersion, has the opposite sign to r²SCAN+rVV10."}, {"quantity": "reverse barrier, for a part of the step", "definition": "The energy of the saddle less that of the path's end.", "eV": {"r²SCAN+rVV10": 0.86, "CCSD(T) on a cluster": 0.88, "HSE06-D3(BJ)": 0.92, "rev-vdW-DF2": 0.8, "RPBE": 1.23, "ωB97M-V": 0.86, "r²SCAN+rVV10 on a finer k-mesh": 0.86, "r²SCAN+rVV10 in VASP": 0.87}, "agreement": "The slab's 4 methods with dispersion span 0.12 eV, or 14% of r²SCAN+rVV10's value.", "zero_point_term_to_add_eV": {"r²SCAN+rVV10": -0.01}}, {"quantity": "adsorption energy", "definition": "The energy of the adsorbed complex less that of the reactants apart. It's negative where the gas binds, before it reacts. Only places near the reacting sites were searched.", "eV": {"r²SCAN+rVV10": -1.01, "CCSD(T) on a cluster": -0.96, "HSE06-D3(BJ)": -1.05, "rev-vdW-DF2": -0.97, "RPBE": -0.21, "ωB97M-V": -0.95, "r²SCAN+rVV10 on a finer k-mesh": -1.01, "r²SCAN+rVV10 in VASP": -1.03}, "agreement": "The slab's 4 methods with dispersion agree on the sign, and span 0.10 eV, or 10% of r²SCAN+rVV10's value. RPBE, without dispersion, has the same sign as r²SCAN+rVV10."}, {"quantity": "reaction energy", "definition": "The energy of the products apart less that of the reactants apart. It's negative where the step releases energy. The surface after was relaxed from this path's end, and may not be in its lowest form.", "eV": {"r²SCAN+rVV10": -0.99, "CCSD(T) on a cluster": -1.0, "HSE06-D3(BJ)": -1.01, "rev-vdW-DF2": -0.92, "RPBE": -0.79, "ωB97M-V": -1.0, "r²SCAN+rVV10 on a finer k-mesh": -0.99, "r²SCAN+rVV10 in VASP": -0.98}, "agreement": "The slab's 4 methods with dispersion agree on the sign, and span 0.09 eV, or 9% of r²SCAN+rVV10's value. RPBE, without dispersion, has the same sign as r²SCAN+rVV10."}, {"quantity": "reaction energy to the lowest product found", "definition": "The same equation's energy, to the lowest product of a separate search over sites and conformers, which a learned potential proposed and DFT relaxed. No path to that product was calculated. This case's series take this value. Its route or site, before it relaxed: at an OH bonded to one Si, with that group's own hydrogen. In it O92 is bonded to Si71 and Si102; Si102 is bonded to O92, C103, C111 and C107. It's the lower of the two in r²SCAN+rVV10, but in RPBE the product of the plain reaction energy lies lower.", "eV": {"r²SCAN+rVV10": -1.06, "HSE06-D3(BJ)": -1.11, "rev-vdW-DF2": -0.96, "RPBE": -0.61, "ωB97M-V": -1.06, "r²SCAN+rVV10 on a finer k-mesh": -1.06, "r²SCAN+rVV10 in VASP": -1.06}, "agreement": "The slab's 4 methods with dispersion agree on the sign, and span 0.15 eV, or 14% of r²SCAN+rVV10's value. RPBE, without dispersion, has the same sign as r²SCAN+rVV10."}, {"quantity": "reaction energy before anything leaves", "definition": "The energy of the path's end less that of the reactants apart.", "eV": {"r²SCAN+rVV10": -1.5, "CCSD(T) on a cluster": -1.54, "HSE06-D3(BJ)": -1.56, "rev-vdW-DF2": -1.39, "RPBE": -0.54, "ωB97M-V": -1.54, "r²SCAN+rVV10 on a finer k-mesh": -1.5, "r²SCAN+rVV10 in VASP": -1.5}, "agreement": "The slab's 4 methods with dispersion agree on the sign, and span 0.17 eV, or 11% of r²SCAN+rVV10's value. RPBE, without dispersion, has the same sign as r²SCAN+rVV10."}, {"quantity": "desorption energy of what leaves", "definition": "The energy of the products apart less that of the path's end. It includes the surface's relaxation afterwards, and no barrier to it was searched for.", "eV": {"r²SCAN+rVV10": 0.51, "CCSD(T) on a cluster": 0.54, "HSE06-D3(BJ)": 0.54, "rev-vdW-DF2": 0.47, "RPBE": -0.25, "ωB97M-V": 0.54, "r²SCAN+rVV10 on a finer k-mesh": 0.51, "r²SCAN+rVV10 in VASP": 0.52}, "agreement": "The slab's 4 methods with dispersion agree on the sign, and span 0.07 eV, or 14% of r²SCAN+rVV10's value. RPBE, without dispersion, has the opposite sign to r²SCAN+rVV10."}], "notes": ["No rate is given, since the barrier or the vibrations that were calculated don't support one."], "states": {"about": "All of these are r²SCAN+rVV10's, unless a key names another method. An atom's number is its place in the cell, and a bonded neighbour is any atom within about 1.3 times the sum of the covalent radii, which at a saddle can be a mere contact. Energies count from the surface before the step, with any arriving gas far away. An imaginary wavenumber is from DFT's curvature along a direction that the optimiser's model gave, so its size is a lower limit. Stiff vibrations are the harmonic ones above 1300 cm⁻¹, of the atoms around the reacting bonds alone. A slab's gap and edges are those of the whole thin slab at its k-points, surface states and underside included, so they aren't the material's own. Where a molecule has no bound empty level, its LUMO is a state of its box. The dipole is the whole cell's, and is positive where its positive end is on top.", "in_order": [{"state": "the surface before the step", "is": "a minimum", "lengths_Å": {"O98–H99": 0.98}, "stiff_vibrations_per_cm": [3478], "bonded_neighbours_Å": {"O98": "H99 0.98, Si74 1.59", "H99": "O98 0.98"}, "bader_charges_e": {"O98": -1.49, "H99": 0.66}, "gap_eV": {"r²SCAN+rVV10": 6.22, "HSE06-D3(BJ)": 7.34}, "band_edges_from_the_vacuum_eV": {"r²SCAN+rVV10": {"highest_filled": -8.15, "lowest_empty": -1.93}, "HSE06-D3(BJ)": {"highest_filled": -9.09, "lowest_empty": -1.75}}, "dipole_e_Å": -0.49}, {"state": "the arriving gas", "is": "a molecule of SiC₅H₁₅N", "lengths_Å": {"Si102–N116": 1.73}, "bonded_neighbours_Å": {"Si102": "N116 1.73, C107 1.87, C103 1.87, C111 1.88", "N116": "C117 1.45, C115 1.45, Si102 1.73"}, "bader_charges_e": {"Si102": 3.02, "N116": -1.51}, "homo_lumo_gap_eV": {"r²SCAN+rVV10": 4.76, "HSE06-D3(BJ)": 5.13}}, {"state": "the adsorbed complex", "is": "a minimum off the path, the lowest that was found with the gas whole, which may lie at another site", "energy_eV": -1.01, "lengths_Å": {"Si102–N116": 1.78, "N116–H101": 1.54, "Si102–H101": 2.6}, "stiff_vibrations_per_cm": [3402], "bonded_neighbours_Å": {"H101": "O100 1.06", "Si102": "N116 1.78, C107 1.86, C103 1.86, C111 1.87", "N116": "C115 1.47, C117 1.47, Si102 1.78"}, "bader_charges_e": {"H101": 0.62, "Si102": 3.0, "N116": -1.47, "sum over the atoms from the gas": 0.14}, "gap_eV": {"r²SCAN+rVV10": 4.85, "HSE06-D3(BJ)": 5.75}, "dipole_e_Å": -0.05}, {"state": "the path's start", "is": "a minimum", "energy_eV": -1.39, "lengths_Å": {"H99–N116": 1.07, "Si102–O98": 3.57, "O98–H99": 1.64, "Si102–N116": 1.85}, "stiff_vibrations_per_cm": [1440, 1546, 2569], "bonded_neighbours_Å": {"O98": "Si74 1.57", "H99": "N116 1.07", "Si102": "C107 1.85, C111 1.85, C103 1.86, N116 1.85", "N116": "H99 1.07, C115 1.49, C117 1.49, Si102 1.85"}, "bader_charges_e": {"O98": -1.55, "H99": 0.51, "Si102": 2.97, "N116": -1.39, "sum over the atoms from the gas": 0.37}, "gap_eV": {"r²SCAN+rVV10": 5.47, "HSE06-D3(BJ)": 6.54}, "dipole_e_Å": -0.17}, {"state": "the saddle", "is": "a saddle", "energy_eV": -0.64, "lengths_Å": {"H99–N116": 1.02, "Si102–O98": 1.93, "O98–H99": 2.16, "Si102–N116": 2.1}, "angles_deg": {"O98–H99–N116": 99, "Si102–N116–H99": 103, "H99–O98–Si102": 77, "N116–Si102–O98": 78}, "imaginary_wavenumber_per_cm": 81, "stiff_vibrations_per_cm": [1458, 3461], "bonded_neighbours_Å": {"O98": "Si74 1.59, Si102 1.93", "H99": "N116 1.02", "Si102": "C107 1.87, C103 1.89, C111 1.92, O98 1.93, N116 2.10", "N116": "H99 1.02, C117 1.48, C115 1.48, Si102 2.10"}, "bader_charges_e": {"O98": -1.63, "H99": 0.4, "Si102": 2.99, "N116": -1.18}, "gap_eV": {"r²SCAN+rVV10": 4.34, "HSE06-D3(BJ)": 5.18}, "dipole_e_Å": -0.62}, {"state": "the path's end", "is": "a minimum", "energy_eV": -1.5, "lengths_Å": {"H99–N116": 1.01, "Si102–O98": 1.7, "O98–H99": 3.28, "Si102–N116": 3.9}, "stiff_vibrations_per_cm": [1489, 3507], "bonded_neighbours_Å": {"O98": "Si74 1.61, Si102 1.70", "H99": "N116 1.01", "Si102": "O98 1.70, C111 1.85, C107 1.85, C103 1.86", "N116": "H99 1.01, C117 1.46, C115 1.46"}, "bader_charges_e": {"O98": -1.67, "H99": 0.35, "Si102": 3.04, "N116": -1.03}, "gap_eV": {"r²SCAN+rVV10": 3.49, "HSE06-D3(BJ)": 4.44}, "dipole_e_Å": -0.34}, {"state": "the surface after the step", "is": "a minimum", "lengths_Å": {"Si102–O98": 1.69}, "bonded_neighbours_Å": {"O98": "Si74 1.61, Si102 1.69", "Si102": "O98 1.69, C107 1.85, C111 1.85, C103 1.86"}, "bader_charges_e": {"O98": -1.67, "Si102": 3.04}, "gap_eV": {"r²SCAN+rVV10": 5.97, "HSE06-D3(BJ)": 6.84}, "band_edges_from_the_vacuum_eV": {"r²SCAN+rVV10": {"highest_filled": -7.53, "lowest_empty": -1.56}, "HSE06-D3(BJ)": {"highest_filled": -8.2, "lowest_empty": -1.36}}, "dipole_e_Å": -0.2}, {"state": "the leaving gas", "is": "a molecule of C₂H₇N", "lengths_Å": {"H99–N116": 1.01}, "stiff_vibrations_per_cm": [1477, 3514], "bonded_neighbours_Å": {"H99": "N116 1.01", "N116": "H99 1.01, C117 1.45, C115 1.45"}, "bader_charges_e": {"H99": 0.34, "N116": -1.03}, "homo_lumo_gap_eV": {"r²SCAN+rVV10": 5.15, "HSE06-D3(BJ)": 5.6}}]}, "structures": {"about": "Positions in Å of the reacting groups and the atoms that hold them, with the vacuum along +z. The slab is periodic in its plane, so two bonded atoms may be printed a cell apart. The minima and saddles are r²SCAN+rVV10's.", "the path's start": "Si74 7.36 1.96 14.88; O98 7.15 3.03 16.02; H99 5.66 3.62 15.65; Si102 4.10 4.50 17.16; C103 3.87 2.90 18.07; H104 4.76 2.27 17.97; H105 3.72 3.10 19.13; H106 3.01 2.33 17.71; C107 5.50 5.50 17.85; H108 5.27 5.78 18.88; H109 5.70 6.41 17.29; H110 6.42 4.90 17.86; C111 2.54 5.46 16.91; H112 2.72 6.40 16.38; H113 2.11 5.72 17.88; H114 1.77 4.91 16.37; C115 3.87 2.91 14.86; N116 4.68 4.00 15.47; C117 4.79 5.14 14.52; H118 3.94 2.01 15.47; H119 4.27 2.69 13.86; H120 2.84 3.23 14.76; H121 5.35 5.95 14.98; H122 3.79 5.49 14.26; H123 5.31 4.81 13.62", "the saddle": "Si74 7.35 1.92 14.88; O98 7.05 2.95 16.05; H99 5.78 4.19 14.83; Si102 5.54 3.30 17.20; C103 5.85 1.61 17.98; H104 6.90 1.35 18.06; H105 5.40 1.59 18.98; H106 5.36 0.82 17.41; C107 6.40 4.72 18.06; H108 5.85 5.01 18.95; H109 6.52 5.61 17.44; H110 7.41 4.42 18.37; C111 3.71 3.41 17.74; H112 3.19 4.35 17.55; H113 3.71 3.27 18.83; H114 3.10 2.60 17.33; C115 4.05 3.19 14.60; N116 4.92 4.12 15.36; C117 4.31 5.46 15.38; H118 4.45 2.18 14.64; H119 3.97 3.51 13.56; H120 3.06 3.20 15.05; H121 4.92 6.14 15.98; H122 3.31 5.40 15.79; H123 4.24 5.85 14.36", "the path's end": "Si74 7.39 1.85 14.84; O98 7.24 2.81 16.12; H99 5.70 5.71 16.15; Si102 6.76 2.52 17.73; C103 7.68 1.00 18.28; H104 8.76 1.12 18.19; H105 7.45 0.77 19.32; H106 7.40 0.12 17.68; C107 7.29 4.03 18.67; H108 7.06 3.91 19.73; H109 6.74 4.91 18.31; H110 8.36 4.23 18.57; C111 4.93 2.28 17.75; H112 4.44 3.20 17.39; H113 4.58 2.09 18.77; H114 4.62 1.44 17.12; C115 4.34 4.83 14.95; N116 4.72 5.47 16.19; C117 4.00 6.72 16.39; H118 4.94 3.93 14.80; H119 4.45 5.47 14.06; H120 3.29 4.52 15.00; H121 4.35 7.22 17.29; H122 2.93 6.51 16.50; H123 4.11 7.42 15.54"}, "notes_on_the_results": {"doubts": ["At the path's start O98–H99 parted already. No saddle was located for that, and one may lie higher.", "One of the potential's lowest adsorbed complexes reacted as DFT relaxed it, by this step or another, so there may be a way with no barrier, or a deeper well before the saddle.", "The barrier counts from the path's start, in which a bond has already changed, and which lies 0.38 eV below the whole adsorbed gas."]}, "run_times": ["search for the step's paths with the learned potential PET-MAD and D3(BJ) (123 atoms): 6,590 s on 16 vCPUs (AMD EPYC).", "first guesses at the step's saddles with the learned potential PET-MAD and D3(BJ) (123 atoms): 317 s on 16 vCPUs (Intel Xeon).", "searches for saddles and their ends with a learned potential, and not DFT, 3 runs (123 atoms): 50 to 461 s each on one shared H100.", "relaxations with a learned potential, and not DFT, 2 runs (113 to 123 atoms): 36 to 48 s each on one shared H100.", "checks of the proposed structures with the learned potential PET-MAD and D3(BJ), 2 runs (123 atoms): 72 to 169 s each on 8 vCPUs (Intel Xeon).", "r²SCAN+rVV10 relaxation in our DFT code, with the learned potential PET-MAD choosing the steps, 10 runs (101 to 123 atoms): 30 to 90 s each on 16 vCPUs (AMD EPYC).", "r²SCAN+rVV10 single point in our DFT code, with a search for lower electronic states, 16 runs (101 to 123 atoms): 40 to 188 s each on 16 vCPUs (AMD EPYC, Intel Xeon).", "r²SCAN+rVV10 relaxation of a molecule in our DFT code, with the learned potential PET-MAD choosing the steps, 3 runs (10 to 22 atoms): 21 to 37 s each on 8 vCPUs (AMD EPYC).", "r²SCAN+rVV10 single point of a molecule in our DFT code, with a search for lower electronic states, 5 runs (10 to 22 atoms): 19 to 65 s each on 8 vCPUs (AMD EPYC).", "r²SCAN+rVV10 search for saddles and their ends in our DFT code, with the learned potential PET-MAD choosing the steps (123 atoms): 1,754 s on 16 vCPUs (AMD EPYC).", "search for the lowest product with the learned potential PET-MAD and D3(BJ) (123 atoms): 398 s on 16 vCPUs (Intel Xeon).", "rev-vdW-DF2 single point in our DFT code, with a search for lower electronic states, 3 runs (101 to 123 atoms): 30 to 56 s each on 16 vCPUs (AMD EPYC).", "RPBE single point in our DFT code, with a search for lower electronic states, 3 runs (101 to 123 atoms): 18 to 36 s each on 16 vCPUs (AMD EPYC).", "HSE06-D3(BJ) single point in our DFT code, with a search for lower electronic states, 3 runs (101 to 123 atoms): 13 to 15 s each on one H200.", "ωB97M-V single point in our DFT code, with a search for lower electronic states, 3 runs (101 to 123 atoms): 24 to 30 s each on one H200.", "rev-vdW-DF2 single point of a molecule in our DFT code, with a search for lower electronic states, 2 runs (10 to 22 atoms): 25 to 30 s each on 8 vCPUs (AMD EPYC).", "RPBE single point of a molecule in our DFT code, with a search for lower electronic states, 2 runs (10 to 22 atoms): 16 to 18 s each on 8 vCPUs (AMD EPYC).", "HSE06-D3(BJ) single point of a molecule in our DFT code, with a search for lower electronic states (22 atoms): 15 s on one H200.", "ωB97M-V single point of a molecule in our DFT code, with a search for lower electronic states (22 atoms): 19 s on one H200.", "HSE06-D3(BJ) single point of a molecule in our DFT code, with a search for lower electronic states (10 atoms): 31 s on 8 vCPUs (AMD EPYC).", "ωB97M-V single point of a molecule in our DFT code, with a search for lower electronic states (10 atoms): 76 s on 8 vCPUs (AMD EPYC).", "rev-vdW-DF2 single points on 4 structures in our DFT code, with a search for lower electronic states (123 atoms): 197 s on 16 vCPUs (AMD EPYC).", "RPBE single points on 4 structures in our DFT code, with a search for lower electronic states (123 atoms): 123 s on 16 vCPUs (AMD EPYC).", "HSE06-D3(BJ) single points on 4 structures in our DFT code, with a search for lower electronic states (123 atoms): 47 s on one H200.", "ωB97M-V single points on 4 structures in our DFT code, with a search for lower electronic states (123 atoms): 107 s on one H200.", "r²SCAN+rVV10 single points on 4 structures in our DFT code, with a search for lower electronic states (123 atoms): 552 s on 16 vCPUs (AMD EPYC).", "r²SCAN+rVV10 force constants by finite differences in our DFT code, 6 runs (101 to 123 atoms): 187 to 933 s each on 16 vCPUs (AMD EPYC, Intel Xeon).", "r²SCAN+rVV10 force constants by finite differences in our DFT code, 2 runs (10 to 22 atoms): 107 to 278 s each on 8 vCPUs (AMD EPYC).", "single points of a molecule or a capped cluster in HSE06-D3(BJ), ωB97M-V, r²SCAN+rVV10, in a triple-zeta basis, in our DFT code, 8 runs (6 to 28 atoms): 7 to 29 s each on 8 vCPUs (AMD EPYC, Intel Xeon).", "CCSD(T) of a molecule or a capped cluster in a triple-zeta basis, with MP2 in a quadruple-zeta one, in our DFT code, 2 runs (6 to 10 atoms): 7 to 15 s each on 8 vCPUs (AMD EPYC).", "CCSD(T) of a molecule or a capped cluster in a triple-zeta basis, with MP2 in a quadruple-zeta one, in our DFT code, 6 runs (18 to 28 atoms): 52 to 311 s each on 16 vCPUs (AMD EPYC, Intel Xeon)."]}